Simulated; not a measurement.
{"title": "Dissociative adsorption, on bare Ag(111): ZnEt₂ dissociates at its bond to Et", "sort": "dissociative adsorption", "process": "Steps of this sort occur in chemical vapour and atomic layer deposition. These molecules and this surface are one of many combinations that were calculated for comparison, and need not be a working process.", "equation": "ZnEt₂ → ZnEt* + Et*", "notation": "A star marks what is bound to the surface. Et is ethyl.", "surface": "bare Ag(111)", "molecules": ["ZnEt₂, diethylzinc (DEZ)"], "series": [{"series": "on several surfaces: ZnEt₂ dissociates at its bond to Et", "what_changes": "the surface", "here": "bare Ag(111)"}], "method": {"slab": "The slab was cut from the bulk crystal, with 4 atomic layers. The lowest 2 are held at the bulk's places. The cell has r²SCAN+rVV10's own lattice constants. For this record DFT relaxed all but the 32 held atoms of the slab's 64 (Ag₆₄), in a periodic cell of 11.53 by 11.53 Å at 120° (1.15 nm²) that is 25 Å high.", "dft": "Plane-wave PAW DFT in our DFT code, with a cutoff of 510 eV (around which the plane waves fade out), a 4×4 mesh of k-points shifted from Γ by 0.5 and 0.5 of a step, Gaussian smearing of 0.2 eV and a dipole correction. Each gas is one molecule in a box, at the same cutoff. Structures were converged on r²SCAN+rVV10's own forces, to 0.03 eV/Å unless a doubt says otherwise, by our optimiser, in which a learned potential only chooses the next point. Each energy is then a single point with a search for lower electronic states, magnetic ones included. The values in rev-vdW-DF2 and RPBE are such single points on r²SCAN+rVV10's structures, and not those methods' own minima or saddles. RPBE has no dispersion term, so can put a state that dispersion binds, as it does a large adsorbed molecule, far too high.", "search": "Paths were searched with the potential PET-MAD (PET-MAD-S 1.6, learned from r²SCAN without spin), with D3(BJ) added. From 4 choices of reacting atoms it relaxed 224 poses with the bonds half made, tried to climb from 32 of them to saddles, and drove the bonds from 20 other starts, and found 41 paths, repeats included. The choices were of these sorts: over one Ag atom; with the molecule's Zn brought to an Ag atom bonded to nine Ag, and its C to an Ag atom bonded to nine Ag. A second learned potential made 173 further searches for saddles and relaxed 200 poses of the adsorbed gas. 9 of the lowest paths were then tried in DFT. The record gives one that runs downhill from the gas if there is one, and otherwise the lowest, preferring those without side reactions. Each saddle has a negative curvature in DFT, and was followed down on both sides. A lower path, or another reaction altogether, may exist. Any barrier between the gas and the path's start wasn't searched for in DFT.", "zero_point_terms": "They are harmonic, from the vibrations of 16 atoms at and around the reacting bonds, with all the others held. Each is for r²SCAN+rVV10's own states, and needn't suit a method whose value is between others.", "warnings": "The optimiser's points go through the program's interface for dynamics, which can warn of a trajectory's energy whenever the search jumps to an unrelated structure. A real change of electronic state at a given structure shows against its single point, and is then listed as a doubt."}, "known_errors": ["This sort of step missed our check against measurements. Against 10 barriers from the gas to the dissociation of H₂, CH₄ and NH₃ on elemental metals, derived from experiments, r²SCAN+rVV10 was off by 0.34 eV on average (55% of their mean size), and too low in 9. Of 24 differences over 0.3 eV between those cases, r²SCAN+rVV10 had the right sign in 24, and was off by 0.26 eV (35%) on average. Most of the references are for a rigid face, where ours relaxes. That of H₂ on Ru is on the way in from the gas, where ours is a later saddle. No precursor was checked.", "In 97 random steps of this kind, searched with one potential, a second search with twice the tries found a path more than 0.1 eV lower, or one with no barrier, in 16, where barriers averaged 0.9 eV. Three slower ones hadn't ended, and neither search can find a mechanism that wasn't among its routes.", "On our structures, mostly of non-metals, VASP's single points repeated 133 of r²SCAN+rVV10's barriers to 0.008 eV on average (1% of their mean size), and 159 reaction energies to 0.012 eV (1%). A finer k-mesh moved such values by under 0.01 eV on average (under 1%), and by 0.17 eV at most.", "Energies are electronic ones, extrapolated to no smearing, with no zero-point, thermal or entropy terms and no spin–orbit coupling. They hold for this slab and coverage, and the slab's size wasn't varied for this case."], "reacting_bonds": {"site_and_mechanism": "over one Ag atom", "bonds_to_break": ["Zn65–C67"], "pairs_that_the_search_drew_together": ["Zn65–Ag53", "C67–Ag53"]}, "outcome": "One saddle was found on the path.", "values": [{"quantity": "barrier", "definition": "The energy of the saddle less that of the adsorbed complex. The path itself starts 0.03 eV above the latter, and no barrier between those two was calculated.", "eV": {"r²SCAN+rVV10": 0.4, "rev-vdW-DF2": 0.3, "RPBE": 0.28}, "agreement": "The slab's 2 methods with dispersion span 0.10 eV, or 25% of r²SCAN+rVV10's value.", "zero_point_term_to_add_eV": {"r²SCAN+rVV10": 0.0}}, {"quantity": "saddle's energy from the gas", "definition": "The energy of the saddle less that of the reactants apart. It's negative where the saddle lies below the gas's level.", "eV": {"r²SCAN+rVV10": -0.59, "rev-vdW-DF2": -0.33, "RPBE": 0.82}, "agreement": "The slab's 2 methods with dispersion agree on the sign, and span 0.26 eV, or 44% of r²SCAN+rVV10's value. RPBE, without dispersion, has the opposite sign to r²SCAN+rVV10.", "zero_point_term_to_add_eV": {"r²SCAN+rVV10": -0.03}}, {"quantity": "reverse barrier", "definition": "The energy of the saddle less that of the path's end.", "eV": {"r²SCAN+rVV10": 0.09, "rev-vdW-DF2": 0.11, "RPBE": 0.14}, "agreement": "The slab's 2 methods with dispersion span 0.02 eV.", "zero_point_term_to_add_eV": {"r²SCAN+rVV10": -0.01}}, {"quantity": "largest rise", "definition": "Each method's own largest rise from one state to a later one, between the reactants and the products, among the states that it calculated. In r²SCAN+rVV10 it's from the adsorbed complex to the saddle.", "eV": {"r²SCAN+rVV10": 0.4, "rev-vdW-DF2": 0.3, "RPBE": 0.82}, "agreement": "The slab's 2 methods with dispersion span 0.10 eV, or 25% of r²SCAN+rVV10's value.", "zero_point_term_to_add_eV": {"r²SCAN+rVV10": 0.0}}, {"quantity": "adsorption energy", "definition": "The energy of the adsorbed complex less that of the reactants apart. It's negative where the gas binds, before it reacts. Only places near the reacting sites were searched.", "eV": {"r²SCAN+rVV10": -0.99, "rev-vdW-DF2": -0.63, "RPBE": 0.54}, "agreement": "The slab's 2 methods with dispersion agree on the sign, and span 0.36 eV, or 36% of r²SCAN+rVV10's value. RPBE, without dispersion, has the opposite sign to r²SCAN+rVV10.", "zero_point_term_to_add_eV": {"r²SCAN+rVV10": -0.03}}, {"quantity": "reaction energy", "definition": "The energy of the path's end less that of the reactants apart. It's negative where the step releases energy. The product is the minimum in which this path ends, and may not be the lowest.", "eV": {"r²SCAN+rVV10": -0.68, "rev-vdW-DF2": -0.44, "RPBE": 0.68}, "agreement": "The slab's 2 methods with dispersion agree on the sign, and span 0.24 eV, or 35% of r²SCAN+rVV10's value. RPBE, without dispersion, has the opposite sign to r²SCAN+rVV10.", "zero_point_term_to_add_eV": {"r²SCAN+rVV10": -0.02}}], "rate_constants": {"about": "log₁₀ of rates in s⁻¹ over one saddle at one site, by harmonic transition-state theory. Each takes its method's energies, and r²SCAN+rVV10's quantum vibrations of the atoms that the zero-point terms cover, with those under 50 cm⁻¹ raised to that. The spread is that of the methods with dispersion. It isn't the whole error, since tunnelling, other paths, anharmonic motion and the other atoms' entropy are left out. None is given where a barrier is too low for the theory, or from a molecule that the method binds by under 3kT. They haven't been checked against measurements, and aren't rates of growth or etching.", "tables": [{"of": "From the gas over the saddle. It's for a free site and an ideal gas at 1 Torr, and holds while adsorbed molecules mostly desorb again. None is given where they would mostly fill the site.", "rates": [{"celsius": 200, "log10_per_second": {"r²SCAN+rVV10": null, "rev-vdW-DF2": 4.1, "RPBE": -8.2}}, {"celsius": 300, "log10_per_second": {"r²SCAN+rVV10": null, "rev-vdW-DF2": 3.5, "RPBE": -6.6}}, {"celsius": 400, "log10_per_second": {"r²SCAN+rVV10": null, "rev-vdW-DF2": 3.2, "RPBE": -5.4}}]}, {"of": "From the adsorbed complex over the saddle. The molecule can desorb instead, so this doesn't rank gases by how readily they react.", "rates": [{"celsius": 100, "log10_per_second": {"r²SCAN+rVV10": 7.0, "rev-vdW-DF2": 8.3, "RPBE": null}, "spread_in_decades": 1.3}, {"celsius": 200, "log10_per_second": {"r²SCAN+rVV10": 8.1, "rev-vdW-DF2": 9.2, "RPBE": null}, "spread_in_decades": 1.1}, {"celsius": 300, "log10_per_second": {"r²SCAN+rVV10": 8.9, "rev-vdW-DF2": 9.8, "RPBE": null}, "spread_in_decades": 0.9}, {"celsius": 400, "log10_per_second": {"r²SCAN+rVV10": 9.4, "rev-vdW-DF2": 10.2, "RPBE": null}, "spread_in_decades": 0.8}]}, {"of": "Backwards from the path's end over the saddle.", "rates": [{"celsius": 100, "log10_per_second": {"r²SCAN+rVV10": 11.0, "rev-vdW-DF2": 10.7, "RPBE": 10.2}, "spread_in_decades": 0.3}, {"celsius": 200, "log10_per_second": {"r²SCAN+rVV10": 11.2, "rev-vdW-DF2": 11.0, "RPBE": 10.6}, "spread_in_decades": 0.2}, {"celsius": 300, "log10_per_second": {"r²SCAN+rVV10": 11.4, "rev-vdW-DF2": 11.2, "RPBE": 10.9}, "spread_in_decades": 0.2}, {"celsius": 400, "log10_per_second": {"r²SCAN+rVV10": 11.5, "rev-vdW-DF2": 11.3, "RPBE": 11.1}, "spread_in_decades": 0.2}]}]}, "notes": ["A separate search over sites and conformers found no product of this equation alone that lies more than 0.05 eV below this path's."], "states": {"about": "All of these are r²SCAN+rVV10's, unless a key names another method. An atom's number is its place in the cell, and a bonded neighbour is any atom within about 1.3 times the sum of the covalent radii, which at a saddle can be a mere contact. Energies count from the surface before the step, with any arriving gas far away. An imaginary wavenumber is from DFT's curvature along a direction that the optimiser's model gave, so its size is a lower limit. Where a molecule has no bound empty level, its LUMO is a state of its box. A d band's centre is taken from 10 eV below the Fermi level to 5 eV above. The dipole is the whole cell's, and is positive where its positive end is on top.", "in_order": [{"state": "the surface before the step", "is": "a minimum", "bonded_neighbours_Å": {"Ag53": "9 Ag at 2.87 to 2.88"}, "bader_charges_e": {"Ag53": -0.02}, "work_function_eV": 4.51, "d_band_centres_from_the_fermi_level_eV": {"Ag53": -4.42}, "dipole_e_Å": 0.0}, {"state": "the arriving gas", "is": "a molecule of ZnC₄H₁₀", "lengths_Å": {"Zn65–C67": 1.93}, "bonded_neighbours_Å": {"Zn65": "C67 1.93, C74 1.93", "C67": "H72 1.10, H71 1.10, C66 1.53, Zn65 1.93"}, "bader_charges_e": {"Zn65": 0.78, "C67": -0.31}, "homo_lumo_gap_eV": {"r²SCAN+rVV10": 5.15}}, {"state": "the adsorbed complex", "is": "a minimum off the path, the lowest that was found with the gas whole, which may lie at another site", "energy_eV": -0.99, "lengths_Å": {"Zn65–C67": 1.98, "Zn65–Ag53": 2.72, "Zn65–Ag54": 2.72}, "bonded_neighbours_Å": {"Ag53": "Zn65 2.72, 9 Ag at 2.87 to 2.91", "Ag54": "Zn65 2.72, 9 Ag at 2.87 to 2.91", "Zn65": "C74 1.98, C67 1.98, Ag53 2.72, Ag54 2.72", "C67": "H72 1.10, H71 1.10, C66 1.53, Zn65 1.98"}, "bader_charges_e": {"Ag53": 0.01, "Ag54": 0.01, "Zn65": 0.7, "C67": -0.31, "sum over the atoms from the gas": -0.05}, "work_function_eV": 4.19, "dipole_e_Å": 0.21, "other_bonds_since_the_reactants": "Ag54–Zn65 formed"}, {"state": "the path's start", "is": "a minimum", "energy_eV": -0.95, "lengths_Å": {"Zn65–C67": 2.0, "Zn65–Ag53": 2.72, "C67–Ag53": 2.87}, "other_bonds_since_the_reactants": "Ag56–Zn65 and Ag57–Zn65 formed"}, {"state": "the saddle", "is": "a saddle", "energy_eV": -0.59, "lengths_Å": {"Zn65–C67": 3.16, "Zn65–Ag53": 2.92, "C67–Ag53": 2.24}, "imaginary_wavenumber_per_cm": 23, "bonded_neighbours_Å": {"Ag53": "C67 2.24, 9 Ag at 2.88 to 3.05, Zn65 2.92", "Zn65": "C74 1.96, Ag56 2.55, Ag57 2.59, Ag53 2.92", "C67": "H71 1.09, H72 1.09, C66 1.52, Ag53 2.24"}, "bader_charges_e": {"Ag53": 0.06, "Zn65": 0.57, "C67": -0.18, "sum over the atoms from the gas": 0.02}, "work_function_eV": 4.33, "dipole_e_Å": 0.12, "other_bonds_since_the_reactants": "Ag56–Zn65 and Ag57–Zn65 formed"}, {"state": "the path's end", "is": "a minimum", "energy_eV": -0.68, "lengths_Å": {"Zn65–C67": 3.78, "Zn65–Ag53": 3.87, "C67–Ag53": 2.21}, "bonded_neighbours_Å": {"Ag53": "C67 2.21, 9 Ag at 2.87 to 2.97", "Zn65": "C74 1.96, Ag60 2.62, Ag56 2.64, Ag57 2.65", "C67": "H71 1.09, H72 1.09, C66 1.52, Ag53 2.21"}, "bader_charges_e": {"Ag53": 0.07, "Zn65": 0.55, "C67": -0.16, "sum over the atoms from the gas": 0.03}, "work_function_eV": 4.35, "dipole_e_Å": 0.11, "other_bonds_since_the_reactants": "Ag56–Zn65, Ag57–Zn65 and Ag60–Zn65 formed"}]}, "structures": {"about": "Positions in Å of the reacting groups and the atoms that hold them, with the vacuum along +z. The slab is periodic in its plane, so two bonded atoms may be printed a cell apart. The minima and saddles are r²SCAN+rVV10's.", "the path's start": "Ag53 2.87 6.67 13.07; Ag56 4.31 4.16 13.05; Ag57 5.76 6.67 13.04; Ag60 7.22 4.15 13.02; Zn65 4.19 5.87 15.31; C66 1.52 5.70 16.45; C67 2.50 6.75 15.91; H68 0.70 6.16 17.01; H69 1.07 5.13 15.63; H70 2.01 4.98 17.11; H71 2.91 7.36 16.73; H72 1.97 7.47 15.28; C73 6.89 5.96 16.47; C74 5.79 4.98 16.06; H75 6.51 6.75 17.11; H76 7.69 5.45 17.01; H77 7.34 6.44 15.60; H78 6.20 4.19 15.42; H79 5.39 4.46 16.94", "the saddle": "Ag53 2.88 6.68 13.29; Ag56 4.31 4.13 13.01; Ag57 5.79 6.68 12.97; Ag60 7.17 4.17 13.09; Zn65 4.86 5.51 15.09; C66 1.58 6.16 16.09; C67 2.27 7.29 15.35; H68 1.43 6.42 17.15; H69 0.60 5.93 15.67; H70 2.15 5.23 16.07; H71 3.22 7.57 15.81; H72 1.65 8.19 15.35; C73 6.10 7.22 17.03; C74 5.28 5.94 16.96; H75 5.55 8.08 16.62; H76 6.37 7.47 18.06; H77 7.03 7.15 16.45; H78 5.84 5.09 17.37; H79 4.35 6.02 17.52", "the path's end": "Ag53 2.86 6.69 13.19; Ag56 4.33 4.15 13.05; Ag57 5.77 6.67 13.01; Ag60 7.20 4.16 13.05; Zn65 5.79 5.00 15.08; C66 2.02 5.84 16.06; C67 2.62 7.05 15.36; H68 2.02 5.99 17.15; H69 0.99 5.66 15.75; H70 2.58 4.93 15.85; H71 3.65 7.25 15.67; H72 2.03 7.95 15.52; C73 6.54 6.94 17.05; C74 5.87 5.58 16.96; H75 6.00 7.71 16.48; H76 6.60 7.30 18.09; H77 7.56 6.92 16.65; H78 6.42 4.82 17.52; H79 4.85 5.60 17.35"}, "run_times": ["search for the step's paths with the learned potential PET-MAD and D3(BJ) (79 atoms): 2,968 s on 16 vCPUs (AMD EPYC).", "first guesses at the step's saddles with the learned potential PET-MAD and D3(BJ) (79 atoms): 336 s on 16 vCPUs (AMD EPYC).", "searches for saddles and their ends with a learned potential, and not DFT, 3 runs (79 atoms): 8 to 234 s each on one shared H100.", "turning groups about their bonds, with no energies: 3 s on 4 vCPUs (Intel Xeon).", "relaxations with a learned potential, and not DFT, 2 runs (79 atoms): 11 to 43 s each on one shared H100.", "checks of the proposed structures with the learned potential PET-MAD and D3(BJ), 2 runs (79 atoms): 26 to 95 s each on 8 vCPUs (AMD EPYC, Intel Xeon).", "r²SCAN+rVV10 relaxation in our DFT code, with the learned potential PET-MAD choosing the steps, 9 runs (64 to 79 atoms): 138 to 901 s each on 16 vCPUs (AMD EPYC, Intel Xeon).", "r²SCAN+rVV10 single point in our DFT code, with a search for lower electronic states, 12 runs (64 to 79 atoms): 642 to 1,367 s each on 16 vCPUs (AMD EPYC, AMD EPYC 9755, Intel Xeon, Intel Xeon 6975P-C).", "r²SCAN+rVV10 relaxation of a molecule in our DFT code, with the learned potential PET-MAD choosing the steps (15 atoms): 26 s on 8 vCPUs (AMD EPYC).", "r²SCAN+rVV10 single point of a molecule in our DFT code, with a search for lower electronic states (15 atoms): 30 s on 8 vCPUs (AMD EPYC).", "r²SCAN+rVV10 search for saddles and their ends in our DFT code, with the learned potential PET-MAD choosing the steps (79 atoms): 10,226 s on 16 vCPUs (Intel Xeon).", "search for the lowest product with the learned potential PET-MAD and D3(BJ) (79 atoms): 336 s on 16 vCPUs (AMD EPYC).", "rev-vdW-DF2 single point of a molecule in our DFT code, with a search for lower electronic states (15 atoms): 25 s on 8 vCPUs (Intel Xeon).", "RPBE single point of a molecule in our DFT code, with a search for lower electronic states (15 atoms): 13 s on 8 vCPUs (Intel Xeon).", "rev-vdW-DF2 single point in our DFT code, with a search for lower electronic states (64 atoms): 1,574 s on 16 vCPUs (Intel Xeon).", "RPBE single point in our DFT code, with a search for lower electronic states (64 atoms): 265 s on 16 vCPUs (AMD EPYC).", "rev-vdW-DF2 single points on 3 structures in our DFT code, with a search for lower electronic states (79 atoms): 2,666 s on 16 vCPUs (Intel Xeon 6975P-C).", "RPBE single points on 3 structures in our DFT code, with a search for lower electronic states (79 atoms): 1,428 s on 16 vCPUs (AMD EPYC).", "r²SCAN+rVV10 force constants by finite differences in our DFT code, 4 runs (64 to 79 atoms): 374 to 8,446 s each on 16 vCPUs (Intel Xeon, Intel Xeon 6975P-C).", "r²SCAN+rVV10 force constants by finite differences in our DFT code (15 atoms): 472 s on 8 vCPUs (Intel Xeon)."]}